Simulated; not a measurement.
{"title": "CH₂F₂ breaking its C–F bond, on bare MgO(100)", "sort": "an etchant's dissociation", "process": "chemical etching, by neutral molecules or atoms in a vacuum, with no ions, light or solvent", "equation": "the surface + CH₂F₂(g) → CH₂F (on 1 Mg and 1 O) + F (on 1 Mg)", "notation": "A star marks an atom that is bound to the rest of the solid, a dot a dangling bond, and (g) one molecule or atom in the gas.", "surface": "bare MgO(100).", "molecules": ["CH₂F₂, difluoromethane"], "series": [{"series": "A molecule breaks one of its bonds on a bare surface (the surface: bare MgO(100))", "what_changes": "the etchant", "here": "CH₂F₂"}, {"series": "A molecule breaks one of its bonds on a bare surface (the etchant: CH₂F₂)", "what_changes": "the surface and its site", "here": "bare MgO(100)"}], "method": {"slab": "The slab was cut from the bulk crystal, with 3 planes, of which the lowest is held. Its back is bare and relaxed. For this record DFT relaxed all but the 32 held atoms of the slab's 96 (Mg₄₈O₄₈), in a periodic cell of 11.87 by 11.87 Å at 90° (1.41 nm²) that is 22.5 Å high. The cell's sides and the held atoms' places were set beforehand, with our DFT code, another plane-wave PAW code.", "dft": "Plane-wave PAW DFT in VASP 6.6.1, with a cutoff of 500 eV, the Γ point alone, Gaussian smearing of 0.01 eV and a dipole correction. Each gas is one molecule in a box, at the same cutoff. The PAW datasets are VASP's C_GW_new, F_GW_new, H_GW, Mg and O_GW_new, whose projectors are applied in real space on slabs. Structures were converged on r²SCAN+rVV10's own forces, to 0.03 eV/Å unless a doubt says otherwise, by our optimiser, in which a learned potential only chooses the next point. Each energy is then a single point from a fresh start, with its total moment held at a whole number. Where a closed shell on a slab had orbitals that polarise easily, or a narrow gap, a start with opposed moments was tried too, and a triplet if that won, if the gap was narrow or, in r²SCAN+rVV10, if one atom had filled and empty levels close together. A molecule with a small gap was tried at other total moments. Other methods began from r²SCAN+rVV10's moments, and on a slab kept an open shell's total. The lowest state is given, and that search can miss a lower one. The values in HSE06-D3(BJ), rev-vdW-DF2 and RPBE are such single points on r²SCAN+rVV10's structures, and not those methods' own minima or saddles. RPBE has no dispersion term, so can put a state that dispersion binds, as it does a large adsorbed molecule, far too high. Short launches in RPBE start each run, seed its spins, and print the charges of r²SCAN+rVV10's orbitals, which they then hold still. Their energies and forces, of which VASP can warn, aren't used. HSE06's exact exchange is on VASP's coarser grid (PRECFOCK = Fast), which by an estimate puts about 1% of such cases off by 0.02 to 0.05 eV, or over 10% of a small value.", "search": "Paths were searched with the potential PET-MAD (PET-MAD-S 1.6, learned from r²SCAN without spin), with D3(BJ) added. From 1 choice of reacting atoms it relaxed 95 poses with the bonds half made, tried to climb from 1 of them to saddles, and drove the bonds from 10 other starts, and found 7 paths, repeats included. 5 of the lowest paths were then tried in DFT. The record gives one that runs downhill from the gas if there is one, and otherwise the lowest, preferring those without side reactions. Each saddle has a negative curvature in DFT, and was followed down on both sides. A lower path, or another reaction altogether, may exist. Any barrier between the gas and the path's start wasn't searched for in DFT. Beside those counts, a second search from 21 new starts, with another learned potential, offered DFT two further paths. The path that is given came from it. The lowest product was sought from poses of the whole gas, and then by 210 relaxations in another learned potential, with the fragments set down at random sites or as in like cases' products. DFT relaxed 3 of the forms that those searches gave. The times that are listed leave out those searches' runs on the potentials.", "zero_point_terms": "They are harmonic, from the vibrations of 15 atoms at and around the reacting bonds, with all the others held. DFT's are from central differences of 0.03 Å, which soften the turning of an X–H, so that a free H₂'s or HF's reads up to about 200i cm⁻¹. "}, "known_errors": ["This sort of step hasn't been checked against measurements. Where 17 saddles from the same search were set against experiments, mostly for small molecules on silicon and metals, r²SCAN+rVV10's energy from the gas was off by 0.38 eV on average (70% of their mean size), and too low in 16. These checks, and any counts of repeated searches, are from calculations in our DFT code, another code. The quickest 26 of 28 steps that were searched afresh in both codes had the same sort of outcome, though in one a search found only a part of the path. Their r²SCAN+rVV10 barriers and other energies differed by a mean 0.018 eV (under 2%), and by at most 0.05 eV but for two reaction energies (0.13 and 0.28 eV), whose searches probably found different products. The other 2 weren't compared.", "In a random 44 steps with a whole barrier, a harder search from another seed moved that by a mean 0.04 eV (3%), and lowered no highest saddle by over 0.05 eV, but in two it found only a barrier 0.3 or 0.5 eV (5 or 48%) higher. Of eight with a partial or stray path, it lowered one by 1.05 eV (75% of those barriers' mean). Of 11 with no barrier, it gave a saddle in one. ", "Energies are electronic ones, extrapolated to no smearing, with no zero-point, thermal or entropy terms and no spin–orbit coupling. They hold for this slab and coverage, and the slab's size wasn't varied for this case.", "The usual search tries only some starts, at nearby pairs of sites, so for a dissociation it can miss a much easier route, such as an attack from another side or by a farther atom."], "reacting_bonds": {"mechanism_searched": "One C–F bond parts. The halves were drawn towards open atoms of the surface, but are free to end anywhere, or to part further.", "site_and_mechanism": "with F drawn to Mg and C to O", "bonds_to_break": ["F100–C97"], "pairs_that_the_search_drew_together": ["Mg65–F100", "O81–C97"]}, "outcome": "One saddle was found on the path. The lowest product found with no other bond of the gas parted is another form of CH₂F (on 1 Mg and 1 O) + F (on 1 Mg).", "values": [{"quantity": "barrier", "definition": "The energy of the saddle less that of the path's start.", "eV": {"r²SCAN+rVV10": 2.29, "HSE06-D3(BJ)": 2.57, "rev-vdW-DF2": 2.13, "RPBE": 2.28}, "agreement": "The slab's 3 methods with dispersion span 0.44 eV, or 19% of r²SCAN+rVV10's value.", "zero_point_term_to_add_eV": {"r²SCAN+rVV10": -0.06}}, {"quantity": "saddle's energy from the gas", "definition": "The energy of the saddle less that of the reactants apart. It's negative where the saddle lies below the gas's level.", "eV": {"r²SCAN+rVV10": 1.85, "HSE06-D3(BJ)": 2.2, "rev-vdW-DF2": 1.82, "RPBE": 2.42}, "agreement": "The slab's 3 methods with dispersion agree on the sign, and span 0.38 eV, or 21% of r²SCAN+rVV10's value. RPBE, without dispersion, has the same sign as r²SCAN+rVV10.", "zero_point_term_to_add_eV": {"r²SCAN+rVV10": -0.03}}, {"quantity": "reverse barrier", "definition": "The energy of the saddle less that of the path's end.", "eV": {"r²SCAN+rVV10": 2.51, "HSE06-D3(BJ)": 2.79, "rev-vdW-DF2": 2.31, "RPBE": 2.38}, "agreement": "The slab's 3 methods with dispersion span 0.48 eV, or 19% of r²SCAN+rVV10's value.", "zero_point_term_to_add_eV": {"r²SCAN+rVV10": -0.06}}, {"quantity": "largest rise", "definition": "Each method's own largest rise from one state to a later one, between the reactants and the products, among the states that it calculated. In r²SCAN+rVV10 it's from the path's start to the saddle.", "eV": {"r²SCAN+rVV10": 2.29, "HSE06-D3(BJ)": 2.57, "rev-vdW-DF2": 2.13, "RPBE": 2.42}, "agreement": "The slab's 3 methods with dispersion span 0.44 eV, or 19% of r²SCAN+rVV10's value.", "zero_point_term_to_add_eV": {"r²SCAN+rVV10": -0.06}}, {"quantity": "adsorption energy", "definition": "The energy of the path's start less that of the reactants apart. It's negative where the gas binds, before it reacts. Only places near the reacting sites were searched.", "eV": {"r²SCAN+rVV10": -0.45, "HSE06-D3(BJ)": -0.37, "rev-vdW-DF2": -0.31, "RPBE": 0.15}, "agreement": "The slab's 3 methods with dispersion agree on the sign, and span 0.14 eV, or 31% of r²SCAN+rVV10's value. RPBE, without dispersion, has the opposite sign to r²SCAN+rVV10.", "zero_point_term_to_add_eV": {"r²SCAN+rVV10": 0.03}}, {"quantity": "reaction energy", "definition": "The energy of the path's end less that of the reactants apart. It's negative where the step releases energy. The product is the minimum in which this path ends, and may not be the lowest.", "eV": {"r²SCAN+rVV10": -0.66, "HSE06-D3(BJ)": -0.59, "rev-vdW-DF2": -0.5, "RPBE": 0.04}, "agreement": "The slab's 3 methods with dispersion agree on the sign, and span 0.16 eV, or 24% of r²SCAN+rVV10's value. RPBE, without dispersion, has the opposite sign to r²SCAN+rVV10.", "zero_point_term_to_add_eV": {"r²SCAN+rVV10": 0.03}}, {"quantity": "reaction energy to the lowest product found", "definition": "The energy of the same bond's splitting, to the lowest product of a separate search over sites and conformers, which a learned potential proposed and DFT relaxed. No path to that product was calculated. This case's series take this value. In it C97 is bonded to H98, H99, O81, F101 and Mg70; F100 is bonded to Mg65.", "eV": {"r²SCAN+rVV10": -0.77, "HSE06-D3(BJ)": -0.68, "rev-vdW-DF2": -0.6, "RPBE": -0.05}, "agreement": "The slab's 3 methods with dispersion agree on the sign, and span 0.17 eV, or 22% of r²SCAN+rVV10's value. RPBE, without dispersion, has the same sign as r²SCAN+rVV10."}], "rate_constants": {"about": "log₁₀ of rates in s⁻¹ over one saddle at one site, by harmonic transition-state theory. Each takes its method's energies, and r²SCAN+rVV10's quantum vibrations of the atoms that the zero-point terms cover, with those under 50 cm⁻¹ raised to that. The spread is that of the methods with dispersion. It isn't the whole error, since tunnelling, other paths, anharmonic motion and the other atoms' entropy are left out. None is given where a barrier is too low for the theory, or from a molecule that the method binds by under 3kT. They haven't been checked against measurements, and aren't rates of growth or etching.", "tables": [{"of": "From the gas over the saddle. It's for a free site and an ideal gas at 1 Torr, and holds while adsorbed molecules mostly desorb again. None is given where they would mostly fill the site.", "rates": [{"celsius": 25, "log10_per_second": {"r²SCAN+rVV10": -29.8, "HSE06-D3(BJ)": -35.7, "rev-vdW-DF2": -29.3, "RPBE": -39.5}, "spread_in_decades": 6.4}, {"celsius": 250, "log10_per_second": {"r²SCAN+rVV10": -16.2, "HSE06-D3(BJ)": -19.6, "rev-vdW-DF2": -15.9, "RPBE": -21.8}, "spread_in_decades": 3.7}, {"celsius": 600, "log10_per_second": {"r²SCAN+rVV10": -8.8, "HSE06-D3(BJ)": -10.8, "rev-vdW-DF2": -8.6, "RPBE": -12.1}, "spread_in_decades": 2.2}]}, {"of": "From the path's start over the saddle. The molecule can desorb instead, so this doesn't rank gases by how readily they react.", "rates": [{"celsius": 25, "log10_per_second": {"r²SCAN+rVV10": -25.8, "HSE06-D3(BJ)": -30.4, "rev-vdW-DF2": -23.0, "RPBE": null}, "spread_in_decades": 7.4}, {"celsius": 250, "log10_per_second": {"r²SCAN+rVV10": -9.4, "HSE06-D3(BJ)": -12.1, "rev-vdW-DF2": -7.9, "RPBE": null}, "spread_in_decades": 4.2}, {"celsius": 600, "log10_per_second": {"r²SCAN+rVV10": -0.7, "HSE06-D3(BJ)": -2.3, "rev-vdW-DF2": 0.2, "RPBE": null}, "spread_in_decades": 2.5}]}, {"of": "Backwards from the path's end over the saddle.", "rates": [{"celsius": 25, "log10_per_second": {"r²SCAN+rVV10": -28.7, "HSE06-D3(BJ)": -33.5, "rev-vdW-DF2": -25.4, "RPBE": -26.4}, "spread_in_decades": 8.1}, {"celsius": 250, "log10_per_second": {"r²SCAN+rVV10": -10.7, "HSE06-D3(BJ)": -13.4, "rev-vdW-DF2": -8.8, "RPBE": -9.4}, "spread_in_decades": 4.6}, {"celsius": 600, "log10_per_second": {"r²SCAN+rVV10": -1.0, "HSE06-D3(BJ)": -2.7, "rev-vdW-DF2": 0.1, "RPBE": -0.3}, "spread_in_decades": 2.8}]}]}, "states": {"about": "All of these are r²SCAN+rVV10's, unless a key names another method. An atom's number is its place in the cell, and a bonded neighbour is any atom within about 1.3 times the sum of the covalent radii, which at a saddle can be a mere contact. Energies count from the surface before the step, with any arriving gas far away. An imaginary wavenumber is from DFT's curvature along a direction that the optimiser's model gave, so its size is roughly a lower limit. Stiff vibrations are the harmonic ones above 1300 cm⁻¹, of the atoms around the reacting bonds alone. A slab's gap and edges are those of the whole thin slab at its k-points, surface states and underside included, so they aren't the material's own. Where a molecule has no bound empty level, its LUMO is a state of its box. The dipole is the whole cell's, and is positive where its positive end is on top. Bader's charges are from VASP's smooth valence density, in basins that critic2 found, and in tests lay up to 0.23 e from those of our DFT code (about 6% of Si's, and 10% of H's). ", "in_order": [{"state": "the surface before the step", "is": "a minimum", "bonded_neighbours_Å": {"Mg65": "O49 2.07, O93 2.10, O84 2.10, O96 2.10, O81 2.10", "O81": "Mg69 2.10, Mg66 2.10, Mg70 2.10, Mg65 2.10, Mg33 2.12"}, "bader_charges_e": {"Mg65": 1.67, "O81": -1.67}, "gap_eV": {"r²SCAN+rVV10": 4.07, "HSE06-D3(BJ)": 4.87}, "band_edges_from_the_vacuum_eV": {"r²SCAN+rVV10": {"highest_filled": -5.46, "lowest_empty": -1.39}, "HSE06-D3(BJ)": {"highest_filled": -6.11, "lowest_empty": -1.24}}, "dipole_e_Å": -0.01}, {"state": "the arriving gas", "is": "a molecule of CH₂F₂", "lengths_Å": {"F100–C97": 1.36}, "stiff_vibrations_per_cm": [1437, 1518, 3028, 3103], "bonded_neighbours_Å": {"C97": "H98 1.09, H99 1.09, F100 1.36, F101 1.36", "F100": "C97 1.36"}, "bader_charges_e": {"C97": 1.16, "F100": -0.67}, "homo_lumo_gap_eV": {"r²SCAN+rVV10": 8.4, "HSE06-D3(BJ)": 9.16}}, {"state": "the path's start", "is": "a minimum", "energy_eV": -0.45, "lengths_Å": {"F100–C97": 1.37, "Mg65–F100": 2.37, "O81–C97": 2.97}, "stiff_vibrations_per_cm": [1445, 1466, 3065, 3158], "bonded_neighbours_Å": {"Mg65": "O96 2.09, O84 2.10, O49 2.11, O93 2.11, O81 2.12, F100 2.37", "O81": "Mg70 2.09, Mg66 2.10, Mg69 2.12, Mg65 2.12, Mg33 2.12", "C97": "H99 1.09, H98 1.09, F101 1.37, F100 1.37", "F100": "C97 1.37, Mg65 2.37"}, "bader_charges_e": {"Mg65": 1.68, "O81": -1.65, "C97": 1.1, "F100": -0.69, "sum over the atoms from the gas": -0.05}, "gap_eV": {"r²SCAN+rVV10": 4.04, "HSE06-D3(BJ)": 4.79}, "dipole_e_Å": 0.33}, {"state": "the saddle", "is": "a saddle", "energy_eV": 1.85, "lengths_Å": {"F100–C97": 1.95, "Mg65–F100": 1.92, "O81–C97": 2.12}, "imaginary_wavenumber_per_cm": 595, "stiff_vibrations_per_cm": [1526, 3098, 3217], "bonded_neighbours_Å": {"Mg65": "F100 1.92, O96 2.07, O93 2.14, O84 2.14, O81 2.19, O49 2.22", "O81": "Mg70 2.13, Mg66 2.14, Mg69 2.17, Mg65 2.19, Mg33 2.32", "C97": "H98 1.08, H99 1.08, F101 1.33", "F100": "Mg65 1.92"}, "bader_charges_e": {"Mg65": 1.69, "O81": -1.43, "C97": 0.85, "F100": -0.71, "sum over the atoms from the gas": -0.32}, "gap_eV": {"r²SCAN+rVV10": 2.49, "HSE06-D3(BJ)": 3.58}, "dipole_e_Å": -0.04}, {"state": "the path's end", "is": "a minimum", "energy_eV": -0.66, "lengths_Å": {"F100–C97": 2.68, "Mg65–F100": 1.85, "O81–C97": 1.38}, "stiff_vibrations_per_cm": [1410, 1503, 2903, 3067], "bonded_neighbours_Å": {"Mg65": "F100 1.85, O96 2.02, O84 2.16, O93 2.16, O81 2.41, O49 2.44", "O81": "C97 1.38, Mg70 2.18, Mg66 2.21, Mg69 2.33, Mg65 2.41", "C97": "H98 1.09, H99 1.11, O81 1.38, F101 1.44, Mg70 2.68", "F100": "Mg65 1.85"}, "bader_charges_e": {"Mg65": 1.69, "O81": -1.42, "C97": 0.97, "F100": -0.87, "sum over the atoms from the gas": -0.38}, "gap_eV": {"r²SCAN+rVV10": 4.12, "HSE06-D3(BJ)": 4.9}, "dipole_e_Å": -0.6}]}, "structures": {"about": "Positions in Å of the reacting groups and the atoms that hold them, with the vacuum along +z. The minima and saddles are r²SCAN+rVV10's. The slab is periodic in its plane, so two bonded atoms may be printed a cell apart.", "the path's start": "Mg33 13.33 13.34 8.12; O49 11.85 11.86 8.12; Mg65 11.84 11.85 10.23; Mg66 11.84 14.83 10.17; Mg69 14.82 11.85 10.23; Mg70 14.82 14.83 10.17; O81 13.33 13.36 10.24; O84 13.33 10.36 10.20; O93 10.36 13.35 10.23; O96 10.36 10.37 10.23; C97 13.27 12.48 13.08; H98 13.24 12.38 14.17; H99 13.27 13.50 12.70; F100 12.17 11.84 12.57; F101 14.39 11.85 12.62", "the saddle": "Mg33 13.32 13.33 8.09; O49 11.86 11.87 8.14; Mg65 11.80 11.82 10.36; Mg66 11.80 14.84 10.19; Mg69 14.84 11.81 10.22; Mg70 14.86 14.87 10.15; O81 13.35 13.38 10.41; O84 13.35 10.35 10.20; O93 10.33 13.37 10.19; O96 10.34 10.36 10.21; C97 13.62 13.23 12.50; H98 13.05 13.24 13.42; H99 14.08 14.18 12.25; F100 12.03 12.13 12.24; F101 14.51 12.23 12.47", "the path's end": "Mg33 13.32 13.32 8.02; O49 11.87 11.88 8.13; Mg65 11.71 11.73 10.56; Mg66 11.76 14.88 10.21; Mg69 14.89 11.75 10.28; Mg70 14.90 14.91 10.17; O81 13.37 13.46 10.70; O84 13.34 10.36 10.21; O93 10.36 13.37 10.20; O96 10.31 10.32 10.17; C97 13.68 13.44 12.04; H98 12.81 13.23 12.67; H99 14.29 14.30 12.37; F100 11.60 11.79 12.41; F101 14.54 12.31 12.27"}, "run_times": ["search for the step's paths with the learned potential PET-MAD and D3(BJ) (101 atoms): 2,785 s on 16 vCPUs (AMD EPYC).", "starts for a second search with the learned potential PET-MAD and D3(BJ) (101 atoms): 253 s on 8 vCPUs (AMD EPYC).", "searches for saddles and their ends with a learned potential, and not DFT (101 atoms): 33 s on one shared H100.", "single points on a second search's paths with the learned potential PET-MAD and D3(BJ) (101 atoms): 62 s on 4 vCPUs (AMD EPYC).", "r²SCAN+rVV10 relaxation in VASP, with the learned potential PET-MAD choosing the steps, 6 runs (96 to 101 atoms): 219 to 435 s each on 32 vCPUs (AMD EPYC, Intel Xeon).", "r²SCAN+rVV10 single point in VASP, after a rough start in RPBE, 9 runs (96 to 101 atoms): 156 to 316 s each on 32 vCPUs (AMD EPYC, Intel Xeon).", "r²SCAN+rVV10 relaxation of a molecule in VASP, with the learned potential PET-MAD choosing the steps (5 atoms): 182 s on 8 vCPUs (AMD EPYC).", "r²SCAN+rVV10 single point of a molecule in VASP, after a rough start in RPBE (5 atoms): 83 s on 8 vCPUs (Intel Xeon).", "r²SCAN+rVV10 search for saddles and their ends in VASP, with the learned potential PET-MAD choosing the steps (101 atoms): 12,980 s on 32 vCPUs (AMD EPYC).", "rev-vdW-DF2 single point in VASP, after a rough start in RPBE, 5 runs (96 to 101 atoms): 150 to 217 s each on 16 vCPUs (AMD EPYC, Intel Xeon).", "RPBE single point in VASP, after a rough start in RPBE, 5 runs (96 to 101 atoms): 96 to 157 s each on 16 vCPUs (AMD EPYC, Intel Xeon).", "HSE06-D3(BJ) single point in VASP, after a rough start in RPBE, 5 runs (96 to 101 atoms): 209 to 517 s each on 32 vCPUs (AMD EPYC, Intel Xeon).", "rev-vdW-DF2 single point of a molecule in VASP, after a rough start in RPBE (5 atoms): 37 s on 8 vCPUs (AMD EPYC).", "RPBE single point of a molecule in VASP, after a rough start in RPBE (5 atoms): 20 s on 8 vCPUs (AMD EPYC).", "HSE06-D3(BJ) single point of a molecule in VASP, after a rough start in RPBE (5 atoms): 31 s on 8 vCPUs (AMD EPYC).", "r²SCAN+rVV10 force constants by finite differences in VASP, 4 runs (96 to 101 atoms): 4,100 to 10,798 s each on 32 vCPUs (AMD EPYC).", "r²SCAN+rVV10 force constants by finite differences in VASP (5 atoms): 788 s on 8 vCPUs (AMD EPYC)."]}